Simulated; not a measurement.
{"formula": "Na10O3Br4", "space_group": "I4/mmm", "property": "spin–orbit splittings at the band edges", "method": {"name": "r²SCAN with spin–orbit coupling", "program": "dft", "known_error": "In our tests on 11 semiconductors with no atom heavier than tellurium, r²SCAN's split-off energies were typically 5% under the measured ones (in Carrier and Wei, arXiv:cond-mat/0403409), while its gaps are usually too narrow, and its spin splittings have had only one test against measurement (Sakano et al., arXiv:1205.3005)."}, "notes": ["The bands, and so the gap, were made self-consistent with spin–orbit coupling, with no atom moved.", "The crystal has an inversion, which with time reversal keeps every level twofold, so no band's spins are split.", "The remaining notes are on the crystal's structure and ground state.", "The gap in r²SCAN is typically 20 to 30% too narrow, by our tests."], "values": {"r²SCAN_gap_without_the_coupling_eV": 2.62, "r²SCAN_gap_with_the_coupling_eV": 2.61, "valence_top_at": "Γ", "conduction_bottom_at": "Γ", "valence_spin_splitting_meV": 0, "valence_spin_splitting_coefficient_α_eV_Å": 0, "conduction_spin_splitting_meV": 0, "conduction_spin_splitting_coefficient_α_eV_Å": 0}, "structure": {"cell": {"a": 4.517, "c": 32.961}, "sites": [["Na", "4c", 0, 0.5, 0], ["Na", "4e", 0, 0, 0.069], ["Na", "4e", 0, 0, 0.2062], ["Na", "8g", 0, 0.5, 0.1378], ["O", "2a", 0, 0, 0], ["O", "4e", 0, 0, 0.138], ["Br", "4e", 0, 0, 0.2949], ["Br", "4e", 0, 0, 0.4312]], "relaxed_in": "r²SCAN", "starting_structure": "a calculated one from the Alexandria database"}, "ground_state": {"method": "r²SCAN", "program": "dft", "energy_above_hull_meV_per_atom": 1, "magnetic_order": "none"}, "notes_on_the_results": {"notes": ["Without the coupling, neither edge is a threefold level that lies clear of the other bands, so no split-off energy is given."]}, "run_times": {"this_property": ["r²SCAN+SOC single point with band energies (17 atoms, 25 k-points, with a search for the band edges over many further k-points): 8 s on 16 vCPUs (AMD EPYC)."]}}